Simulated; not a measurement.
{"formula": "Ca2ScSbO6", "space_group": "P2_1/c", "property": "point defect", "of": {"defect": "Sc on Sb's site"}, "method": {"name": "HSE06 supercell at one k-point, with the atoms held where r²SCAN left them after a search in PBEsol, and corrected for its size", "program": "VASP 6.6.1, with our DFT code for the band gap and the permittivities, and pydefect 0.10.1 for the correction", "known_error": "This sort of defect wasn't checked systematically, but donors' levels deeper than 0.1 eV were 0.3 eV from measured ones on average, and anion vacancies' 0.5 eV; it binds localised holes less deeply than our study in r²SCAN, by up to 2 eV in the widest gaps."}, "notes": ["Charges from +4 to −2 were calculated, in a supercell of 80 atoms whose images lie 11.0 Å apart. There, at one mean-value k-point, away from Γ, VASP relaxed 26 defect structures with PBEsol, and then, with r²SCAN, the best at each charge that the defect held. A relaxation stops, often at its first step in the second functional, once it is predicted to gain under 4 meV more in the first or 8 meV in the second, and that gain is counted. One that runs out of steps may have up to 50 meV left. The size correction (after Kumagai and Oba) uses a static permittivity of 16 to 21 by axis.", "Where Sc has a partly filled d or f shell, its levels are less sure, since its structures and spins come from semilocal functionals, and a hybrid too can misplace such a shell.", "This Sc has no valence electron left to give once the defect's charge is −2, so at 0 the further holes are on the host's atoms. Only the nearest neighbours are listed, so longer bonds may be left out.", "The remaining notes are on the crystal's structure and ground state.", "The gap in r²SCAN is typically 20 to 30% too narrow, by our tests."], "caution": "Some of these results are doubtful; see the notes after them.", "values": {"host_band_gap_eV": 5.78, "stable_charges": null, "transition_levels": [{"charges": "+1/0", "above_valence_band_eV": null, "below_conduction_band_eV": null}, {"charges": "0/-2", "above_valence_band_eV": 1.32, "below_conduction_band_eV": 4.46}]}, "structure": {"cell": {"a": 5.49, "b": 5.643, "c": 9.582, "beta": 124.96}, "sites": [["Ca", "4e", 0.2624, 0.05, 0.7497], ["Sc", "2a", 0, 0, 0], ["Sb", "2d", 0.5, 0, 0.5], ["O", "4e", 0.1615, 0.0329, 0.2574], ["O", "4e", 0.2583, 0.6974, 0.049], ["O", "4e", 0.3582, 0.211, 0.0519]], "relaxed_in": "r²SCAN", "starting_structure": "a calculated one from the Materials Project"}, "ground_state": {"method": "r²SCAN", "program": "our DFT code", "energy_above_hull_meV_per_atom": 0, "magnetic_order": "none"}, "notes_on_the_results": {"notes": ["VASP then ran HSE06 on five of the defect's structures and on the perfect cell, with the atoms held. Those are the states that were stable in r²SCAN or might become so, with any other spin that lay lowest in PBEsol but that neither of the two could hold, and the hybrid hasn't tested any other charge. The valence-band top is the perfect cell's highest level, moved by r²SCAN's step from its k-point to the true top, and the gap of 5.8 eV is HSE06's by our DFT code. These values leave out spin–orbit coupling, which hardly changes the ground state's gap.", "The study in r²SCAN has these doubts. At a charge of +1, but for the move of the valence-band top to HSE06's, holes are bound hardly more deeply than in the perfect crystal, if at all, and may lie on the host. So that charge isn't counted. By this method a hole also traps itself in the perfect crystal, by 0.64 eV, so no more than the rest of its depth binds it to the defect. Whether a charge more positive than −1 is stable isn't known, since that turns on an energy that this method can't give. The hybrid ran only on its structures, so a level beside a charge of +1 isn't settled here either.", "As the Fermi level rises through the gap, the defect's charge seems to go from +1 to 0, then −2. (+1/0) isn't settled, and came out 0.83 eV above the valence-band top and 4.95 eV below the conduction-band bottom. (0/−2) lies 1.32 eV above the valence-band top and 4.46 eV below the conduction-band bottom. It takes more than one electron at once (negative U), and there the charge −1 lies 0.13 eV higher.", "Counting from the valence-band top, the study from r²SCAN's energies, in the same gap, has (+1/−1) unsettled at 0.93 eV; (−1/−2) at 1.50 eV. That study's energy at a charge of −1 isn't plain r²SCAN's, whose self-interaction tends to spread a carrier. The trapped hole's energy is taken from its orbital, as calculated in the same structure without that carrier. Not all of that study's levels are settled.", "At a charge of −2, it has 6 O at 2.09 Å, where Sb had 6 O at 1.99 Å. At a charge of 0, it has 6 O at 1.98 to 2.13 Å, where Sb had 6 O at 1.99 Å, and 2 O atoms have moved 0.7 to 0.8 Å off their sites, and two O have formed a bond of 1.51 Å. At a charge of +1, with one unpaired electron and 64% of the atoms' spin on one O, it has 6 O at 1.97 to 2.16 Å, where Sb had 6 O at 1.99 Å, and 2 O atoms have moved 0.8 Å off their sites, and two O have formed a bond of 1.50 Å.", "With self-interaction taken out, the study in r²SCAN traps a hole 1.50 eV from the valence-band top, at a charge of −1. Methods can differ by half an eV or more on such a carrier, even on one structure.", "HSE06 often makes so wide a gap too narrow, by a few tenths of an eV or, in the widest, by over 2 eV, so levels may lie further from one edge or both than is given, and one just inside the true gap may be missed."]}, "run_times": {"this_property": ["Our DFT code, r²SCAN single point (20 atoms, 36 k-points): 13 s on 4 vCPUs (AMD EPYC).", "Our DFT code, HSE06 single point with band energies (20 atoms, 24 k-points, bands at 1 k-point): 56 s on 16 vCPUs (AMD EPYC).", "Our DFT code, r²SCAN single point with band energies (20 atoms, 72 k-points, bands at 4 k-points): 20 s on 4 vCPUs (AMD EPYC).", "Our DFT code, r²SCAN DFPT Γ-point phonons, permittivity and Born charges with their ground state (20 atoms, 36 k-points, further k-points of its own for the field's response): 42 s on 16 vCPUs (AMD EPYC).", "pydefect, finite-size charge corrections, 37 runs: 2 to 6 s each on 4 vCPUs, summing to 1.8 min.", "Its runs, timed or not, include those on the perfect crystal, and the semilocal search for the defect's structures."]}}